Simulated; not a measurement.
{"formula": "Ag2BeSnSe4", "space_group": "I-4", "property": "point defect", "of": {"defect": "Al on Sn's site"}, "method": {"name": "r²SCAN+rVV10 supercell at one k-point, searched from several starting structures in PBEsol, corrected for its size, and set against HSE06's band edges", "program": "VASP 6.6.1, with our DFT code for the band edges and the permittivity, and pydefect 0.10.1 for the correction", "known_error": "Twenty-four acceptors' levels were 0.26 eV from measured ones on average, and mostly too deep; formation energies were 0.5 eV off for Schottky and Frenkel pairs, nearly all in halides, and a like calculation of neutral oxygen vacancies was 0.8 eV off."}, "notes": ["Charges from +1 to −1 were calculated, in a supercell of 48 atoms whose images lie 10.9 Å apart. There, at one mean-value k-point, away from Γ, VASP relaxed six defect structures with PBEsol, and then, with r²SCAN+rVV10, the best at each charge that the defect held. A relaxation stops, often at its first step in the second functional, once it is predicted to gain under 4 meV more in the first or 8 meV in the second, and that gain is counted. One that runs out of steps may have up to 50 meV left. The size correction (after Kumagai and Oba) uses a static permittivity of 10.9 to 11.1 by axis.", "Only the nearest neighbours are listed, so longer bonds may be left out.", "The remaining notes are on the crystal's structure and ground state.", "r²SCAN+rVV10 puts Cu's and Ag's filled d levels too high, so such a compound's gap is typically 0.6 to 1.1 eV too narrow, and can close."], "structure": {"cell": {"a": 5.965, "c": 10.844}, "sites": [["Ag", "2a", 0, 0, 0], ["Ag", "2c", 0, 0.5, 0.25], ["Be", "2b", 0, 0, 0.5], ["Sn", "2d", 0, 0.5, 0.75], ["Se", "8g", 0.2159, 0.227, 0.6127]], "relaxed_in": "r²SCAN+rVV10", "starting_structure": "a calculated one from the Alexandria database"}, "values": {"host_band_gap_eV": 1.43, "stable_charges": [0, -1], "transition_levels": [{"charges": "0/-1", "above_valence_band_eV": 0.06, "below_conduction_band_eV": 1.37, "kind": "shallow acceptor"}], "formation_energy_with_fermi_level_at_valence_band_top_eV": {"0": 0.84, "-1": 0.9}, "formation_energy_with_fermi_level_in_mid_gap_eV": 0.18, "growth_for_these_energies": {"favours_the_defect": "most", "chemical_potentials_from_elements_at_0_K_eV": {"Al": -2.58, "Sn": -1.24}, "in_equilibrium_with": ["the phases into which the crystal would decompose, in its place", "solid BeSe from the Materials Project", "solid Ag₈SnSe₆ from the Materials Project", "solid AgSe₂ (structure by analogy)", "solid AgAlSe₂ from the Materials Project"]}}, "ground_state": {"method": "r²SCAN+rVV10", "program": "our DFT code", "energy_above_hull_meV_per_atom": 15, "magnetic_order": "none"}, "notes_on_the_results": {"notes": ["Aligned by the mean electrostatic potential, HSE06's valence-band top lies 0.36 eV below r²SCAN+rVV10's, and its conduction-band bottom 0.22 eV above r²SCAN+rVV10's, whose gap is 0.85 eV with the supercell's settings. These values leave out spin–orbit coupling, which narrows the ground state's gap by 0.04 eV. Unless it is said below, a deep level stays put while those edges move, so its depth changes by that edge's shift.", "The level (0/−1) is shallow: no deeper state of its hole was found by a search that began in PBEsol, and a hydrogen-like model with a calculated band mass of 0.56 free-electron masses binds it by roughly 0.063 eV.", "At a charge of −1, it has 4 Se at 2.39 Å, where Sn had 4 Se at 2.56 Å.", "These energies put the crystal 15 meV per atom above its competing phases of other formulas, which is within the functional's error, so it is taken as level with them, which narrows the chemical potentials' range or fixes them.", "With the Fermi level less than 0.53 eV below the conduction-band bottom its energy is below zero, so it would form until it had pushed the Fermi level back."]}, "run_times": {"this_property": ["Our DFT code, r²SCAN single point, 2 runs (8 atoms): 10 s (4×4×4 k-mesh) and 19 s (200 k-points) on 4 vCPUs (AMD EPYC).", "Our DFT code, r²SCAN single point with band energies, 3 runs (8 atoms): from 12 s (5×5×5 k-mesh, bands at 4 k-points) to 32 s (128 k-points, bands at 97 k-points) on 4 vCPUs (AMD EPYC), summing to 59 s.", "Our DFT code, HSE06 single point with band energies (8 atoms, 75 k-points, bands at 2 k-points): 68 s on 16 vCPUs (AMD EPYC).", "Our DFT code, r²SCAN DFPT Γ-point phonons, permittivity and Born charges with their ground state (8 atoms, 128 k-points, 9×9×9 k-mesh for the density and further k-points of its own for the field's response): 1.9 min on 16 vCPUs (AMD EPYC).", "pydefect, finite-size charge corrections, 5 runs: 2 to 3 s each on 4 vCPUs (AMD EPYC), summing to 11 s.", "Its runs, timed or not, include those on the perfect crystal, and any on an element, but not those behind its hull of competing phases."]}}